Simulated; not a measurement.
{"formula": "SrSO3", "space_group": "P2_1/m", "property": "large polarons", "method": {"name": "r²SCAN, by Fröhlich's model and Feynman's solution of it, from the band masses, the Born charges and the vibrations at Γ", "program": "dft", "known_error": "In our tests on six simple semiconductors and halides, the electrons' coupling lay within 20% of the value that follows from measurements in five (listed by Devreese, arXiv:cond-mat/0004497) and was half of it in CuCl (whose measured phonon we took from memory), and holes, edges of d or f bands and compounds of Pb, Bi or Po weren't tested."}, "notes": ["Masses are in electron masses, at the polar phonons' energy from each band edge, and α is the Fröhlich coupling. The model leaves out short-range forces, which can trap a carrier whatever its α.", "Here k is in the reciprocal vectors of the cell that is given.", "The remaining notes are on the crystal's structure and ground state.", "The gap in r²SCAN is typically 20 to 30% too narrow, by our tests."], "caution": "Some of these results are doubtful; see the notes after them.", "values": {"electron_frohlich_coupling": 4.21, "electron_polaron_binding_meV": 199, "electron_polaron_mass_m_e": 3.0, "hole_frohlich_coupling": 6.52, "hole_polaron_binding_meV": null, "hole_polaron_mass_m_e": null, "mean_longitudinal_polar_phonon_meV": 45}, "structure": {"cell": {"a": 4.435, "b": 5.273, "c": 6.285, "beta": 105.89}, "sites": [["Sr", "2e", 0.1583, 0.25, 0.2776], ["S", "2e", 0.4237, 0.25, 0.8285], ["O", "2e", 0.7826, 0.25, 0.8745], ["O", "4f", 0.3164, 0.0212, 0.6758]], "relaxed_in": "r²SCAN", "starting_structure": "a calculated one from the Open Quantum Materials Database"}, "ground_state": {"method": "r²SCAN", "program": "dft", "energy_above_hull_meV_per_atom": 71, "magnetic_order": "none"}, "notes_on_the_results": {"notes": ["ε∞ is 2.98 and ε₀ is 8.54, and 1/ε∞ − 1/ε₀, as a mean over directions, is 0.218. The longitudinal polar modes that screen most lie between 27 and 125 meV. One mean stands for them only roughly.", "Electrons, at a point near k = (0.5, 0.33, −0.5): the conductivity mass is 1.1, and α uses ⟨√m⟩² = 1.1. Summed over the polar modes, α is 4.21, and with a mean phonon of 44 meV the length √(ħ/2mω) is 8.8 Å. The polaron is bound by 199 meV, and its mass is 3.0.", "Holes, at a point near k = (0.5, 0.23, −0.5): the conductivity mass is 2.5, and α uses ⟨√m⟩² = 2.6. Summed over the polar modes, α is 6.52, and with a mean phonon of 45 meV the length √(ħ/2mω) is 5.7 Å. The polaron is bound by 332 meV, and its mass is 37. By direction and band, the masses run from about 1.6 to 5.2 or more, so one mass stands for them only roughly. The polaron's binding and mass count as no value, since so strongly coupled a carrier may well trap itself and hop, which a large polaron's model doesn't describe."]}, "run_times": {"this_property": ["r²SCAN DFPT Γ-point phonons, permittivity and Born charges with their ground state (10 atoms, 60 k-points, further k-points of its own for the field's response): 21 s on 16 vCPUs (Intel Xeon).", "r²SCAN single point with band energies, 2 runs (10 atoms, 60 k-points): 9 s (bands at 196 k-points) and 11 s (bands at 197 k-points) on 16 vCPUs (Intel Xeon).", "r²SCAN single point with band energies (10 atoms, 60 k-points, bands at 1 k-point): 8 s on 4 vCPUs (Intel Xeon).", "Together these used 11 vCPU-minutes."]}}